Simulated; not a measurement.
{"formula": "In2GePo", "space_group": "I-42d", "property": "relaxed structure and formation energy", "method": {"name": "r²SCAN+rVV10", "program": "our DFT code", "known_error": "On compounds with a large volume per atom in our tests, it missed measured formation enthalpies by 0.06 eV per atom and volumes by 1.7% on average."}, "notes": ["A learned potential took the relaxation's first steps, and DFT finished it. No distortion of lower symmetry was looked for, except any that an order of spins or orbitals brings, so the crystal may be unstable against one.", "The values with spin–orbit coupling rest on a further run, with no atom moved. All the others leave it out. In our tests on six compounds, our DFT code and VASP differed by 0.01 eV per atom on average in the coupling's effect on the formation energy.", "The hull is built from a list of measured and predicted phases of these elements, in the same method. Most of those were relaxed by a learned potential and then loosely by DFT, which in a few left the potential's cell as it was.", "Without spin–orbit coupling, which lowers free atoms of Tl, Pb, Bi and Po, the cohesive energy is too high.", "The density takes Po's mass number as 209.", "Our list of phases has no other structure of this formula, so none was compared.", "Nearly all the compounds of Po from which the hull is built are copies of like elements' compounds, so a missing competing phase is likelier than usual.", "Polonium has no stable isotope, so this crystal is radioactive."], "caution": "Some of these results are doubtful; see the notes after them.", "structure": {"cell": {"a": 6.456, "c": 12.894}, "sites": [["In", "8d", 0.1973, 0.25, 0.125], ["Ge", "4a", 0, 0, 0], ["Po", "4b", 0, 0, 0.5]], "relaxed_in": "r²SCAN+rVV10", "before_relaxation": {"source": "a guess, made by putting other elements into another crystal's structure, with its cell estimated from like compounds, by learned potentials and a fit to DFT's volumes", "space_group": "I-42d", "cell": {"a": 6.474, "c": 12.987}, "sites": [["In", "8d", 0.1964, 0.25, 0.125], ["Ge", "4a", 0, 0, 0], ["Po", "4b", 0, 0, 0.5]]}}, "values": {"formation_energy_eV_per_atom": -0.123, "energy_above_hull_meV_per_atom": 23, "cohesive_energy_eV_per_atom": 3.07, "band_gap_eV": 0.0, "states_at_fermi_level_per_eV_per_atom": 0.003, "unenhanced_sommerfeld_coefficient_mJ_per_K2_per_mol_of_atoms": 0.006, "density_g_per_cm3": 6.32, "volume_Å3_per_atom": 33.59, "magnetic_order": "none", "formation_energy_with_spin_orbit_eV_per_atom": -0.085, "band_gap_with_spin_orbit_eV": 0.0, "states_at_fermi_level_with_spin_orbit_per_eV_per_atom": 0.0, "dimensions_of_bonding": 3, "is_polar": false, "nearest_neighbours_Å": {"In–Ge": 2.61, "In–Po": 3.0}, "neighbours": {"In": "2 Ge at 2.61 Å (122° apart) and 2 Po at 3.00 Å", "Ge": "4 In at 2.61 Å [tetrahedron, angles 104 to 112°]", "Po": "4 In at 3.00 Å [tetrahedron, angles 107 to 115°]"}, "lowest_mixture_of_other_formulas": [{"formula": "InPo", "space_group": "R3m", "share_of_atoms": 0.5, "formation_energy_eV_per_atom": -0.292, "structure_is_by_analogy": true}, {"formula": "Ge", "share_of_atoms": 0.25}, {"formula": "In", "share_of_atoms": 0.25}], "energy_above_that_mixture_meV_per_atom": 23}, "notes_on_the_results": {"notes": ["The states at the Fermi level are averaged over about 0.1 eV. The mesh of k-points doesn't resolve so few, so they and the Sommerfeld coefficient are only rough.", "The formation energy is relative to fcc In, diamond Ge and simple cubic Po.", "The relaxed crystal is itself among the listed phases, one built by analogy with a form of In₂GeTe.", "No moments survive from a start with parallel spins.", "Any gap is under 0.05 eV, as the valence and conduction bands touch or nearly do.", "With spin–orbit coupling it has no gap, as the valence and conduction bands touch. Without it there is none, as they touch.", "Its bands, in r²SCAN+rVV10, touch or overlap only slightly, and that functional can close a real gap."]}, "run_times": {"relaxation_and_ground_state": ["The learned potential PET-MAD, first guess at the structure, which DFT may not use (8 atoms): 9 s on 4 vCPUs (AMD EPYC).", "Our DFT code, r²SCAN+rVV10 single point, 4 runs (8 atoms): from 17 s (147 k-points, light settings) to 78 s (32 k-points, spin-polarised) on 4 vCPUs (Intel Xeon), summing to 3.4 min.", "Our DFT code, r²SCAN+rVV10 relaxation (8 atoms, 147 k-points, 6 steps): 70 s on 16 vCPUs (Intel Xeon).", "Our DFT code, r²SCAN+rVV10 single point with band energies, 2 runs (8 atoms, 200 k-points): 18 s (bands at 90 k-points) and 23 s (bands at 278 k-points) on 16 vCPUs.", "Our DFT code, r²SCAN+rVV10 single point with band energies (8 atoms, 200 k-points, bands at 3 k-points): 53 s on 4 vCPUs (Intel Xeon).", "Our DFT code, r²SCAN+rVV10 single point with density of states (8 atoms, 75 k-points, 600-point k-mesh for the density of states): 70 s on 4 vCPUs (Intel Xeon).", "Our DFT code, r²SCAN+rVV10+SOC single point with density of states (8 atoms, 75 k-points, 600-point k-mesh for the density of states): 1.8 min on 16 vCPUs (Intel Xeon).", "Our DFT code, r²SCAN+rVV10+SOC single point with band energies, 2 runs (8 atoms, 75 k-points): 33 s (bands at 8 k-points) and 2.7 min (with a search for the band edges over many further k-points) on 16 vCPUs (Intel Xeon).", "Together these used 2.2 vCPU-hours."]}}